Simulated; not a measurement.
{"formula": "KNa2AcI6", "space_group": "R3", "property": "electric field gradients and quadrupole couplings", "method": {"name": "r²SCAN+rVV10", "program": "dft", "known_error": "In our tests on 74 crystals, 83 quadrupole couplings of various elements lay typically 10% from the measured ones, and within 25% four times in five, though small ones can be far off."}, "notes": ["The gradients are for atoms at rest. Vzz is the tensor's principal value of largest size. A coupling is the size of eQVzz/h, for the isotope's tabulated quadrupole moment Q (Stone, IAEA, INDC(NDS)-0833, 2021). A site's number counts its element's sites in the structure's order.", "Spin–orbit coupling is left out, which can move the gradients at and beside I. In our tests it moved some heavy elements' by next to nothing, and Bi's in Bi₂Se₃ by over half.", "We haven't compared a gradient at Ac with measurement, so the known error doesn't cover it.", "The remaining notes are on the crystal's structure and ground state.", "The gap of a halide in r²SCAN+rVV10 is typically 25 to 35% too narrow, by our tests.", "With spin–orbit coupling a gap in r²SCAN+rVV10 is usually too narrow, so it needn't be nearer the real one than the gap without."], "caution": "Some of these results are doubtful; see the notes after them.", "values": {"sites": {"K": {"Vzz_1e21_V_per_m2": 0.49, "asymmetry": 0.0, "isotope": "39K", "quadrupole_coupling_size_MHz": 0.71, "highest_NQR_line_MHz": 0.355}, "Na1": {"Vzz_1e21_V_per_m2": -0.008, "asymmetry": 0.0, "isotope": "23Na", "quadrupole_coupling_size_MHz": 0.02, "highest_NQR_line_MHz": 0.01}, "Na2": {"Vzz_1e21_V_per_m2": 0.0}, "Ac": {"Vzz_1e21_V_per_m2": 2.25, "asymmetry": 0.0}, "I1": {"Vzz_1e21_V_per_m2": 9.23, "asymmetry": 0.98, "isotope": "127I", "quadrupole_coupling_size_MHz": 154, "highest_NQR_line_MHz": 40.8}, "I2": {"Vzz_1e21_V_per_m2": -8.51, "asymmetry": 0.64, "Vzz_axis": "at 73° to its shortest bond (to Na)", "isotope": "127I", "quadrupole_coupling_size_MHz": 142, "highest_NQR_line_MHz": 39.8}}}, "structure": {"cell": {"a": 8.187, "c": 22.23}, "sites": [["K", "3a", 0, 0, 0], ["Na", "3a", 0, 0, 0.1949], ["Na", "3a", 0, 0, 0.7027], ["Ac", "3a", 0, 0, 0.5123], ["I", "9b", 0.0218, 0.3425, 0.7754], ["I", "9b", 0.0562, 0.7148, 0.2749]], "relaxed_in": "r²SCAN+rVV10", "starting_structure": "a calculated one from the Alexandria database"}, "ground_state": {"method": "r²SCAN+rVV10", "program": "dft", "energy_above_hull_meV_per_atom": 59, "magnetic_order": "none"}, "notes_on_the_results": {"notes": ["By Löwdin's projections, I1's p orbital along the axis of Vzz holds 1.77 electrons, and the two across it 1.86 each on average; I2's p orbital along the axis of Vzz holds 1.88 electrons, and the two across it 1.81 each on average. These counts move charge from anions to cations, so they compare only between sites with like neighbours, and to about 0.03 electron. In our tests an imbalance of under 0.2 electron followed the gradient poorly.", "At Na2, Vzz is under 0.005 in size, and is counted as zero.", "Where the asymmetry is near 1, Vzz's sign and axis say little."]}, "run_times": {"this_property": ["r²SCAN+rVV10 single point with electric field gradients (10 atoms, 98 k-points): 1.9 min on 4 vCPUs (Intel Xeon).", "r²SCAN+rVV10 single point (10 atoms, 98 k-points): 1.9 min on 4 vCPUs (Intel Xeon).", "Together these used 15 vCPU-minutes."]}}